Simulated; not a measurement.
{"formula": "C16H11NOS2", "space_group": "P-1", "property": "relaxed structure and formation energy", "method": {"name": "r²SCAN+rVV10", "program": "dft", "known_error": "On molecular and organic crystals with hydrogen in our tests, none with a Hubbard U, it put 14 formation energies 0.1 eV per atom below their measured enthalpies, and made volumes 5% too small, on average. Its competing phases and elements may have used any of our builds. Put on one zero, their energies agreed within 0.13 meV per atom in nine of ten, but about one magnetic run in fifty ended in another state."}, "notes": ["The hull is built from a list of measured and predicted phases of these elements, in the same method. Most of those were relaxed by a learned potential and then loosely by DFT, which in a few left the potential's cell as it was.", "The formation energy leaves out zero-point energy, which matters with so much hydrogen.", "The cohesive energy is relative to free atoms, and not to free molecules.", "An organic compound can lie far above the hull and still keep, since its bonds change only over high barriers.", "The groups are judged by their atoms' distances, and leave out bonds to metals.", "A label such as C1 counts that element's sites, in the structure's order.", "The formation energy is relative to graphite, H₂ molecules, O₂ molecules, N₂ molecules and orthorhombic S₈.", "Our list of phases has no other structure of this formula, so none was compared.", "In a crystal of molecules, the gap in r²SCAN+rVV10 was typically 35 to 45% narrower than by G₀W₀ in our tests."], "structure": {"cell": {"a": 8.608, "b": 8.498, "c": 10.204, "alpha": 87.37, "beta": 67.83, "gamma": 70.74}, "sites": [["C", "2i", 0.0507, 0.3666, 0.3054], ["C", "2i", 0.1054, 0.0102, 0.7241], ["C", "2i", 0.1236, 0.5607, 0.5787], ["C", "2i", 0.1382, 0.879, 0.8079], ["C", "2i", 0.2298, 1.0038, 0.5876], ["C", "2i", 0.278, 0.3215, 0.0259], ["C", "2i", 0.2672, 0.4207, 0.5666], ["C", "2i", 0.2884, 0.2048, 0.9284], ["C", "2i", 0.2953, 0.7435, 0.7571], ["C", "2i", 0.3874, 0.8682, 0.5367], ["C", "2i", 0.407, 0.4016, 0.4314], ["C", "2i", 0.3914, 0.8916, 0.1535], ["C", "2i", 0.4319, 0.3324, 0.0342], ["C", "2i", 0.4032, 0.7738, 0.0569], ["C", "2i", 0.4233, 0.7377, 0.621], ["C", "2i", 0.4541, 0.097, 0.84], ["H", "2i", -0.0169, 0.1166, 0.7644], ["H", "2i", 0.0397, 0.8821, 0.9133], ["H", "2i", 0.1679, 0.1971, 0.9228], ["H", "2i", 0.2048, 0.1029, 0.5196], ["H", "2i", 0.2716, 0.3376, 0.6497], ["H", "2i", 0.2632, 0.9771, 0.2223], ["H", "2i", 0.2833, 0.7649, 0.0507], ["H", "2i", 0.3201, 0.64, 0.8211], ["H", "2i", 0.4221, 0.4216, 0.1119], ["H", "2i", 0.4624, 0.0011, 0.7686], ["H", "2i", 0.4826, 0.8643, 0.4302], ["O", "2i", 0.1711, 0.2541, 0.3214], ["N", "2i", 0.3733, 0.5219, 0.3473], ["S", "2i", 0.0654, 0.455, 0.1404], ["S", "2i", 0.1741, 0.6574, 0.4247]], "relaxed_in": "r²SCAN+rVV10", "before_relaxation": {"source": "a measured one from the Crystallography Open Database", "space_group": "P-1", "cell": {"a": 8.867, "b": 8.972, "c": 10.345, "alpha": 88.03, "beta": 68.42, "gamma": 68.79}, "sites": [["C", "2i", 0.0427, 0.3629, 0.3036], ["C", "2i", 0.1089, 0.0078, 0.715], ["C", "2i", 0.1282, 0.5585, 0.5804], ["C", "2i", 0.1427, 0.8852, 0.7986], ["C", "2i", 0.2329, 0.9987, 0.5824], ["C", "2i", 0.2678, 0.32, 0.0305], ["C", "2i", 0.2686, 0.4216, 0.5682], ["C", "2i", 0.2814, 0.2015, 0.9391], ["C", "2i", 0.3004, 0.7536, 0.7495], ["C", "2i", 0.3907, 0.8671, 0.5332], ["C", "2i", 0.4054, 0.3955, 0.4344], ["C", "2i", 0.4049, 0.8829, 0.1542], ["C", "2i", 0.4179, 0.3371, 0.0296], ["C", "2i", 0.4185, 0.7644, 0.0628], ["C", "2i", 0.4244, 0.7446, 0.6168], ["C", "2i", 0.445, 0.1, 0.8468], ["H", "2i", 0.0034, 0.0958, 0.7479], ["H", "2i", 0.0597, 0.8913, 0.8873], ["H", "2i", 0.1809, 0.1901, 0.9398], ["H", "2i", 0.2103, 0.0807, 0.5265], ["H", "2i", 0.2741, 0.3543, 0.6381], ["H", "2i", 0.2954, 0.9509, 0.216], ["H", "2i", 0.318, 0.753, 0.0634], ["H", "2i", 0.323, 0.6716, 0.8054], ["H", "2i", 0.4088, 0.4164, 0.0907], ["H", "2i", 0.4541, 0.0207, 0.7856], ["H", "2i", 0.4736, 0.861, 0.4445], ["O", "2i", 0.1583, 0.2492, 0.317], ["N", "2i", 0.3715, 0.5069, 0.3509], ["S", "2i", 0.0586, 0.451, 0.1453], ["S", "2i", 0.1754, 0.6451, 0.4284]]}}, "values": {"formation_energy_eV_per_atom": -0.006, "energy_above_hull_meV_per_atom": 221, "cohesive_energy_eV_per_atom": 5.26, "band_gap_eV": 2.63, "gap_is_direct": true, "least_direct_gap_eV": 2.63, "density_g_per_cm3": 1.52, "volume_Å3_per_atom": 10.48, "magnetic_order": "none", "covalent_groups_of_non_metals_per_formula_unit": {"C16H11NOS2": 1}, "dimensions_of_bonding": 0, "is_polar": false, "nearest_neighbours_Å": {"C–H": 1.08, "C–O": 1.21, "C–N": 1.33, "C–C": 1.37, "N–S": 1.63, "C–S": 1.71}, "neighbours": {"C1": "1 O at 1.21 Å, 1 C at 1.47 Å (O–C–C 122°) and 1 S at 1.79 Å", "C2, C4, C5, C7, C8, C9, C10, C12, C13, C14 and C16": "1 H at 1.08 to 1.09 Å and 2 C at 1.37 to 1.42 Å (C–C–C 111 to 121°)", "C3 and C6": "2 C at 1.37 to 1.47 Å (121 to 132° apart) and 1 S at 1.71 to 1.77 Å", "C11": "1 N at 1.33 Å and 2 C at 1.42 and 1.47 Å", "C15": "3 C (2 at 1.40 and 1 at 1.47 Å)", "H1, H2, H3, H4, H5, H6, H7, H8, H9, H10 and H11": "1 C at 1.08 to 1.09 Å", "O": "1 C at 1.21 Å", "N": "1 C at 1.33 Å and 1 S at 1.63 Å (C–N–S 111°)", "S1": "2 C at 1.77 and 1.79 Å (101° apart)", "S2": "1 N at 1.63 Å and 1 C at 1.71 Å (N–S–C 95°)"}, "lowest_mixture_of_other_formulas": [{"formula": "C", "share_of_atoms": 0.476}, {"formula": "CH4", "space_group": "I-43m", "share_of_atoms": 0.202, "formation_energy_eV_per_atom": -0.258, "structure_is_from": "the Materials Project"}, {"formula": "(NH4)2S5", "space_group": "P2_1/c", "share_of_atoms": 0.181, "formation_energy_eV_per_atom": -0.3, "structure_is_from": "the Materials Project"}, {"formula": "H2O", "space_group": "R-3", "share_of_atoms": 0.097, "formation_energy_eV_per_atom": -1.067, "structure_is_from": "the Materials Project"}, {"formula": "(NH4)2S", "space_group": "Fm-3m", "share_of_atoms": 0.044, "formation_energy_eV_per_atom": -0.377, "structure_is_from": "OQMD"}], "energy_above_that_mixture_meV_per_atom": 221}, "measured": ["Measured at an unlisted temperature: a = 8.867 Å, b = 8.972 Å, c = 10.345 Å, α = 88.03°, β = 68.42° and γ = 68.79° (Guillard et al., Journal of the Chemical Society, Perkin Transactions 1, 2001; COD 7204097). The relaxed volume is 8.3% smaller. In the measured cell, the relaxed fractional coordinates put every atom but H within 0.17 Å of its measured place, and every H within 0.36 Å. A measured place of H is often rough, above all where it was found with X-rays, which hardly see H and put it too near the atom that it is bonded to."], "notes_on_the_results": {"notes": ["DFT reaches this structure both by itself and after a learned potential has taken the relaxation's first steps. No distortion of lower symmetry was looked for, except any that an order of spins or orbitals brings, so the crystal may be unstable against one.", "Its volume ends 8% smaller than in the measured structure from which it began. The calculation leaves out thermal and zero-point expansion.", "The strongest bonds, judged by their lengths, form separate C₁₆H₁₁ONS₂ groups, and the shortest contact between those is H–H at 2.21 Å. Between atoms other than H it is C–O at 3.19 Å.", "No moments survive from a start with parallel spins.", "The band gap is direct, at Γ. The conduction bands are as low at the zone-boundary point k = (0, 0.5, 0), to within 0.01 eV. Here k is in the reciprocal axes of the conventional cell."]}, "run_times": {"relaxation_and_ground_state": ["The learned potential PET-MAD, first guess at the structure, which DFT may not use (62 atoms): 45 s on 4 vCPUs (AMD EPYC).", "r²SCAN+rVV10 single point, 2 runs (62 atoms, 18 k-points, spin-polarised): 24 to 29 s each on 16 vCPUs (Intel Xeon).", "r²SCAN+rVV10 relaxation, 5 runs (62 atoms): from 15 s (18 k-points, 2 steps) to 91 s (18 k-points, 15 steps) on 16 vCPUs (Intel Xeon), summing to 3.5 min.", "r²SCAN+rVV10 single point with band energies, 2 runs (62 atoms, 18 k-points): 19 s (bands at 30 k-points) and 67 s (bands at 97 k-points) on 16 vCPUs (Intel Xeon).", "Together these used 97 vCPU-minutes."]}}